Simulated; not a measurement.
{"formula": "Sr2Ir5B4", "space_group": "Fmmm", "property": "Mössbauer parameters", "of": {"nucleus": "193Ir"}, "method": {"name": "r²SCAN", "program": "dft", "known_error": "These runs use's own PAW data, which differ from the ground state's."}, "notes": ["Spin–orbit coupling is left out, which can move the gradients at and beside Ir. In our tests it moved some heavy elements' by next to nothing, and Bi's in Bi₂Se₃ by over half.", "Where the asymmetry is near 1, the signs and Vzz's axis say little."], "values": {"sites": {"Ir1": {"isomer_shift_mm_per_s": 0.21, "quadrupole_splitting_mm_per_s": -4.95, "Vzz_1e21_V_per_m2": -28.8, "asymmetry": 0.85, "Vzz_axis": "along c"}, "Ir2": {"isomer_shift_mm_per_s": -0.34, "quadrupole_splitting_mm_per_s": 2.92, "Vzz_1e21_V_per_m2": 18.1, "asymmetry": 0.53, "Vzz_axis": "at 78° to its shortest bond (to B)"}, "Ir3": {"isomer_shift_mm_per_s": 0.87, "quadrupole_splitting_mm_per_s": 4.84, "Vzz_1e21_V_per_m2": 31.4, "asymmetry": 0.06, "Vzz_axis": "along b"}}, "mean_isomer_shift_mm_per_s": 0.26}, "structure": {"cell": {"a": 5.563, "b": 10.104, "c": 11.3}, "sites": [["Sr", "8i", 0, 0, 0.3577], ["Ir", "4a", 0, 0, 0], ["Ir", "8e", 0.25, 0.25, 0], ["Ir", "8f", 0.25, 0.25, 0.25], ["B", "16m", 0, 0.1622, 0.1296]], "relaxed_in": "r²SCAN", "starting_structure": "a calculated one, made by putting other elements into a structure from the Materials Project or the Crystallography Open Database and relaxing it with the learned potential PET-OMat"}, "ground_state": {"method": "r²SCAN", "program": "dft", "energy_above_hull_meV_per_atom": 13, "magnetic_order": "none"}, "notes_on_the_results": {"notes": ["The parameters are for atoms at rest. Velocities are for the γ ray of 73 keV. The splitting has the sign of eQVzz, for the ground level's tabulated quadrupole moment Q of +751 mb (Stone, IAEA, INDC(NDS)-0833, 2021). A site's number counts its element's sites in the structure's order.", "By Löwdin's projections in the DFT code, Ir1's d orbitals hold 7.87 electrons, and dxy + dx²−y² − (dxz + dyz)/2 − dz² is +0.02, with z along the axis of Vzz; Ir2's d orbitals hold 7.89 electrons, and dxy + dx²−y² − (dxz + dyz)/2 − dz² is −0.34, with z along the axis of Vzz; Ir3's d orbitals hold 7.84 electrons, and dxy + dx²−y² − (dxz + dyz)/2 − dz² is −0.39, with z along the axis of Vzz. These counts move charge from anions to cations, so they compare only between sites with like neighbours, and to about 0.03 electron. A positive imbalance makes Vzz more positive, but uneven p orbitals, which aren't counted, often outweigh it.", "The isomer shift is against Ir metal, from the density at the nucleus by a straight line that is fitted to the measured shifts of 7 sites. So few sites make the known error itself unsure, and five of them are complex ions, which we calculated in salts of our own choice."]}, "run_times": {"this_property": ["r²SCAN single point with electric field gradients (11 atoms, 1,372 k-points): 76 s on 4 vCPUs (Intel Xeon).", "r²SCAN single point with electric field gradients on a coarser k-mesh as a check (11 atoms, 640 k-points): 45 s on 4 vCPUs (Intel Xeon).", "r²SCAN single point (11 atoms, 640 k-points): 13 s on 16 vCPUs (AMD EPYC).", "Together these used 12 vCPU-minutes."]}}